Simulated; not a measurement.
{"material": "amorphous As₂₄Ge₁₉Sb₁₁Se₄₆", "family": "infrared chalcogenide glasses", "design": {"base": "Se", "second": "Sb", "second_percent": 11, "third": "Ge", "third_percent": 19, "fourth": "As", "fourth_percent": 24}, "nominal_atomic_percent": {"As": 24.0, "Ge": 19.0, "Sb": 11.0, "Se": 46.0}, "method": "One cell of this glass, which learned potentials quenched from the melt and DFT then relaxed. One cell's values scatter about the glass's. The melts were cooled under a load, which was chosen to bring six trial glasses near their measured densities. So fast a quench leaves more disorder than a real glass has, and the composition may really crystallise or unmix. VASP then calculated the cells in r²SCAN+rVV10 at one k-point, without spin. A cell counts as relaxed if no force is over 0.15 eV/Å. A learned potential proposes how the ions follow a strain or a field, and directions in which it slides are pinned. That can leave one cell's modulus a fifth too high. The moduli are Voigt's averages, an upper bound. Neighbours are counted within 0.4 Å of the sum of their covalent radii but not across four-membered rings, and their means are over the atoms. The mean bond length averages each kind of bond's median. The formation energy is from the elements' crystals and molecules, whose runs had their own cutoff and k-meshes, with no correction. The electrons' responses are plain r²SCAN's. The spectrum is of independent electrons on a finer mesh, with the empty bands raised by HSE06's shift. Tauc's line is fitted where α is 100,000 to 400,000 per cm. The index is at 1550 nm, from that spectrum alone. The index leaves out the defects' absorption, below the Tauc gap or under 0.25 eV in r²SCAN. A nearly gapless cell's index can be a fifth from the others'.", "check_against_measurements": {"summary": "Against measurements on chalcogenide films and glasses, this method's mean error, and its root-mean-square error in a change, were: density 3% low and 4% (32 cases, and 1 with no value); Young's modulus 14% low and 20% (32 cases); index 7% high and 11% (18 cases); dielectric constant κ 4% high and 24% (8 cases, and 2 with no value); Tauc gap 22% low and 29% (27 cases). Over amorphous materials of all sorts, they were 1% high and 2% for 50 bond lengths, and 1% high and 13% for 53 coordination numbers. Between like materials the Tauc gap did no better than predicting no change. There were too few cases to judge dielectric constant κ. No formation energy or thermal conductivity was compared.", "properties": {"density": {"bar": "met", "least_change_taken_as_resolved": "10%"}, "Young's modulus": {"bar": "missed, with an error in a change of 20%, against a bar of 13% and 44% for predicting no change", "least_change_taken_as_resolved": "22%"}, "refractive index": {"bar": "missed, with an error in a change of 11%, against a bar of 3.5% and 22% for predicting no change", "least_change_taken_as_resolved": "13%"}, "mean bond length": {"bar": "missed, with an error in a change of 2.7% among films, against a bar of 2% and 22% for predicting no change", "least_change_taken_as_resolved": "4%"}, "mean coordination number": {"bar": "missed, with an error in a change of 13% (15% among films), against a bar of 10% and 69% for predicting no change", "least_change_taken_as_resolved": "17%"}}, "failed": {"Tauc gap, between like materials": "an error in a change of 29%, against a bar of 9% and 24% for predicting no change"}}, "atoms_in_the_cell": {"As": 23, "Ge": 19, "Sb": 11, "Se": 45}, "density_g_per_cm3": 4.783, "youngs_modulus_gpa": 23.538, "mean_coordination": 2.755, "mean_bond_length_angstrom": 2.482, "formation_energy_ev_per_atom": -0.103, "refractive_index": 3.28, "tauc_gap_ev": 1.115, "bulk_modulus_gpa": 17.909, "shear_modulus_gpa": 9.188, "electronic_dielectric_constant": 10.34, "hse06_gap_between_levels_at_gamma_ev": 0.607, "failures": ["It gave no ions' response. The learned potential, which proposes the ions' moves, kept sliding into other minima."], "structure_from_the_learned_potential": {"cubic_cell_side_angstrom": 13.99, "positions_angstrom": {"As": [[9.245, 5.726, 13.236], [2.578, 8.78, 0.629], [3.835, 11.628, 3.043], [9.594, 2.067, 10.745], [0.429, 10.157, 3.999], [10.31, 12.924, 11.175], [8.432, 12.428, 9.62], [6.018, 5.764, 12.164], [11.736, 11.476, 13.867], [6.161, 1.362, 9.759], [13.377, 13.331, 13.677], [10.063, 6.983, 7.475], [9.383, 9.069, 8.586], [11.274, 10.623, 11.543], [0.975, 11.534, 0.374], [3.288, 7.814, 4.77], [12.348, 7.659, 8.186], [11.055, 5.639, 0.949], [3.652, 11.931, 5.484], [10.263, 7.514, 5.052], [8.426, 0.83, 8.88], [1.424, 12.065, 2.807], [6.38, 6.511, 0.491]], "Ge": [[3.828, 0.35, 13.971], [12.556, 0.507, 5.511], [2.752, 5.707, 10.454], [4.283, 7.235, 1.455], [2.352, 9.902, 5.709], [13.69, 13.047, 11.152], [10.725, 1.971, 2.418], [6.05, 10.355, 11.803], [1.739, 13.523, 5.033], [1.05, 7.266, 13.399], [3.818, 8.941, 9.054], [7.438, 8.614, 13.952], [1.135, 5.443, 1.139], [9.975, 9.952, 5.332], [5.384, 2.378, 6.637], [8.768, 1.343, 5.436], [12.183, 3.774, 13.857], [7.279, 9.21, 7.288], [1.662, 8.331, 2.948]], "Sb": [[1.58, 2.127, 11.514], [1.843, 2.549, 5.148], [7.48, 4.217, 3.794], [12.556, 9.37, 1.616], [7.575, 7.089, 4.384], [8.658, 11.24, 2.262], [13.31, 5.256, 5.893], [7.284, 3.864, 13.598], [4.648, 0.265, 3.11], [5.262, 8.875, 3.347], [10.769, 5.682, 10.988]], "Se": [[7.883, 8.829, 11.623], [2.109, 3.639, 9.472], [6.129, 3.484, 8.601], [1.778, 9.688, 8.067], [3.308, 5.108, 2.076], [10.614, 4.33, 2.945], [3.7, 5.345, 12.571], [12.796, 8.073, 13.343], [12.664, 0.761, 3.137], [13.655, 2.299, 6.628], [6.676, 0.392, 6.109], [8.889, 3.645, 5.904], [11.962, 13.964, 9.802], [12.671, 4.013, 11.589], [6.55, 7.013, 6.745], [5.954, 10.46, 0.225], [7.665, 10.611, 5.393], [3.052, 12.217, 13.282], [9.301, 4.124, 9.553], [13.233, 7.95, 5.963], [7.432, 1.808, 11.853], [2.587, 1.189, 1.818], [13.878, 6.675, 2.802], [9.298, 8.829, 1.444], [1.875, 5.073, 5.977], [3.858, 9.45, 11.391], [1.026, 7.244, 11.003], [4.177, 6.595, 8.762], [0.247, 3.256, 0.968], [5.057, 3.932, 4.901], [3.265, 1.402, 7.062], [9.638, 12.543, 0.257], [10.815, 1.816, 0.066], [13.149, 5.42, 8.496], [13.474, 10.727, 10.684], [10.878, 11.372, 3.663], [10.792, 10.627, 7.459], [4.071, 1.908, 12.246], [5.535, 10.418, 8.3], [6.019, 0.243, 0.898], [13.784, 12.597, 6.19], [8.716, 0.898, 3.092], [10.461, 0.144, 6.571], [1.612, 13.946, 10.085], [6.704, 12.596, 11.326]]}}, "structure_relaxed_by_dft": {"cubic_cell_side_angstrom": 14.055, "positions_angstrom": {"As": [[9.393, 5.763, 13.463], [2.509, 8.871, 0.677], [3.809, 11.592, 2.958], [9.181, 2.142, 11.008], [0.426, 10.139, 4.137], [10.222, 12.999, 11.239], [8.354, 12.511, 9.65], [6.3, 5.58, 12.5], [11.625, 11.535, 13.854], [5.959, 1.108, 9.485], [13.449, 13.2, 13.768], [10.072, 6.974, 7.449], [9.413, 9.052, 8.61], [11.197, 10.664, 11.54], [0.76, 11.21, 0.473], [3.366, 7.839, 4.748], [12.363, 7.587, 8.285], [11.291, 5.693, 1.007], [3.68, 11.964, 5.404], [10.333, 7.592, 5.062], [8.311, 0.825, 8.927], [1.368, 11.971, 2.774], [6.541, 6.58, 0.662]], "Ge": [[3.863, 0.308, 13.986], [12.63, 0.512, 5.549], [2.927, 5.697, 10.608], [4.333, 7.355, 1.34], [2.388, 9.929, 5.736], [13.728, 13.025, 11.243], [10.898, 1.977, 2.407], [6.0, 10.477, 11.848], [1.74, 13.586, 4.974], [1.031, 7.313, 13.496], [3.859, 8.972, 9.116], [7.378, 8.771, 0.024], [1.197, 5.478, 1.145], [10.07, 10.04, 5.376], [5.461, 2.404, 6.451], [8.892, 1.422, 5.435], [12.367, 3.814, 13.925], [7.307, 9.209, 7.303], [1.63, 8.316, 3.003]], "Sb": [[1.487, 2.094, 11.553], [1.832, 2.677, 5.069], [7.677, 4.307, 3.733], [12.581, 9.608, 1.479], [7.694, 7.204, 4.34], [8.699, 11.38, 2.332], [13.355, 5.267, 5.893], [7.766, 3.665, 13.829], [4.817, 0.183, 3.039], [5.204, 9.047, 3.291], [10.726, 5.745, 11.129]], "Se": [[7.87, 8.949, 11.746], [2.231, 3.641, 9.584], [6.092, 3.345, 8.492], [1.844, 9.796, 8.103], [3.366, 5.242, 2.105], [10.81, 4.319, 2.976], [3.88, 5.407, 12.758], [12.802, 8.051, 13.401], [12.796, 0.737, 3.168], [13.78, 2.329, 6.617], [6.784, 0.43, 5.939], [8.951, 3.719, 5.938], [11.97, 0.052, 10.042], [12.728, 4.141, 11.633], [6.594, 7.025, 6.698], [5.845, 10.588, 0.222], [7.742, 10.632, 5.428], [3.097, 12.293, 13.382], [9.188, 4.214, 9.753], [13.371, 7.943, 6.121], [6.919, 2.009, 11.732], [2.71, 1.116, 1.895], [13.959, 6.631, 2.83], [9.271, 8.962, 1.5], [1.873, 5.114, 6.044], [3.822, 9.513, 11.43], [1.144, 7.218, 11.113], [4.23, 6.618, 8.818], [0.391, 3.267, 0.932], [5.172, 3.99, 4.745], [3.309, 1.427, 6.86], [9.546, 12.625, 0.213], [11.035, 1.826, 0.063], [13.131, 5.329, 8.497], [13.395, 10.732, 10.679], [10.921, 11.542, 3.724], [10.85, 10.631, 7.547], [3.942, 1.977, 12.346], [5.603, 10.434, 8.382], [6.119, 0.289, 0.819], [13.911, 12.698, 6.282], [8.847, 0.97, 3.087], [10.556, 0.263, 6.682], [1.548, 13.955, 10.14], [6.672, 12.732, 11.395]]}}, "run_times": ["melt and quench on a learned NEP in LAMMPS, and an anneal on PET-MAD-S 1.6, 6 runs (98 to 102 atoms): 1,556 to 1,648 s each on 4 vCPUs (AMD EPYC).", "r²SCAN+rVV10 relaxation in VASP, 6 runs (98 to 102 atoms): 429 to 1,632 s each on 16 vCPUs (AMD EPYC).", "r²SCAN response to a field in VASP, 4 runs (98 to 102 atoms): 2,471 to 4,043 s each on 16 vCPUs (AMD EPYC).", "r²SCAN+rVV10 force constants in VASP, 3 runs (98 to 102 atoms): 418 to 565 s each on 16 vCPUs (AMD EPYC, Intel Xeon).", "r²SCAN+rVV10 elastic constants in VASP, 6 runs (98 to 102 atoms): 713 to 1,601 s each on 16 vCPUs (AMD EPYC, Intel Xeon).", "HSE06 levels in VASP, 4 runs (98 to 102 atoms): 127 to 278 s each on 16 vCPUs (AMD EPYC, Intel Xeon).", "r²SCAN optical spectrum in VASP, 4 runs (98 to 102 atoms): 464 to 947 s each on 16 vCPUs (AMD EPYC, Intel Xeon).", "r²SCAN+rVV10 force constants in VASP, with no result: 281 s on 16 vCPUs (AMD EPYC)."]}